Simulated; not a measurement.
{"formula": "V2C", "space_group": "P-3m1", "property": "dilute substitutional solute", "of": {"solute": "Se"}, "method": {"name": "r²SCAN supercell, relaxed in a fixed cell and corrected for its strain", "program": "dft", "known_error": "In pure non-magnetic metals, plain r²SCAN missed 22 measured heats of solution by 0.13 eV on average and up to 0.5, 32 changes of volume by 0.6 Å³ and up to 3.8, with transition metals' the worst, and 18 bindings with a vacancy by 0.07 eV and up to 0.2, and all three heats at saturation were 0.3 to 0.7 eV too high; no compound was checked."}, "notes": ["One atom of Se took the place of one of C or V in a supercell of 72 atoms that repeats every 10.0 Å, and the atoms were relaxed in the fixed cell. Each of two unlike sites was calculated.", "The remaining notes are on the crystal's structure and ground state.", "A real form can lie above another if it is made at high pressure or temperature. DFT can also misrank two forms, as r²SCAN puts rutile above anatase, and hcp Co above bcc."], "caution": "Some of these results are doubtful; see the notes after them.", "values": {"replaces": "C", "heat_of_solution_from_its_element_eV": 2.11, "chemical_potential_of_the_replaced_atom_for_that_heat_from_its_element_eV": -1.68, "heat_of_solution_at_saturation_eV": 4.23, "change_of_volume_Å3_per_solute_atom": 12.1}, "structure": {"cell": {"a": 2.877, "c": 4.502}, "sites": [["V", "2d", "1/3", "2/3", 0.2543], ["C", "1a", 0, 0, 0]], "relaxed_in": "r²SCAN", "starting_structure": "a calculated one from the Materials Project"}, "ground_state": {"method": "r²SCAN", "program": "dft", "energy_above_hull_meV_per_atom": 12, "magnetic_order": "none"}, "notes_on_the_results": {"notes": ["Its heat of solution on C is 2.11 eV, counted from trigonal Se (space group P3_121). That is for the growth of the host that favours the solute most, with a chemical potential, counted from the element at 0 K, of −1.68 eV for C, in equilibrium with elemental V. The heat would be 3.33 eV on V, in the growth that favours each. So those differences needn't be site preferences. The Se prefers the site of C to that of V by 1.51 eV where the host is grown poorest in C, and the site of C to that of V by 0.66 eV where it is poorest in V. At saturation the heat on C is 4.23 eV, with chemical potentials, counted from the elements at 0 K, of −2.12 eV for Se and −1.68 eV for C, in equilibrium with elemental V and solid VSe from the Materials Project. The higher the heat at saturation, the less dissolves.", "With the Se on C, relaxing moves the nearest atoms: 6 V by 0.23 Å outwards. The Se stays on the site, and as nearest neighbours has 6 V at 2.25 Å. By the cell's stress and the host's bulk modulus, each atom of Se would swell the crystal by 12.1 Å³, or 113% of a mean atom's volume. For the fixed cell's strain, 0.10 eV has been taken off its energy there. For a large misfit, larger cells changed the heats by up to 0.2 eV in our three tests, and may change them by more. This state has no moments, and no run started with one on the solute.", "On V the Se would change the volume by +6.6 Å³, ends 0.65 Å off the site, and has 3 V at 2.40 Å and 3 C at 2.59 Å.", "No site between the atoms was calculated. Each cell was relaxed again after the Se had been pushed 0.3 Å off its place, so that no symmetry could hold it. That gained no more than 0.02 eV. A lower form may still have been missed. Zero-point motion and the entropy of vibrations are left out.", "The remaining notes are on the crystal's structure and ground state.", "The crystal lies 12 meV per atom above another structure of this formula, one built by analogy with a form of Nb₂C, in space group Pnma."]}, "run_times": {"this_property": ["Choice of a supercell: 6 s on 16 vCPUs (AMD EPYC).", "r²SCAN single point (3 atoms, 5,184 k-points): 12 s on 4 vCPUs (AMD EPYC).", "r²SCAN single point, 2 runs (3 atoms, 5,184 k-points): 14 to 15 s each on 4 vCPUs (AMD EPYC).", "r²SCAN single point, 4 runs (72 atoms): from 33 s (25 k-points, spin-polarised) to 2.2 min (6×6×6 k-mesh) on 16 vCPUs (AMD EPYC), summing to 5.0 min.", "r²SCAN relaxation in a fixed cell, 6 runs (72 atoms, 25 k-points): from 16 s (4 steps) to 2.0 min (6 steps) on 16 vCPUs (AMD EPYC), summing to 6.7 min.", "Together these used 3.2 vCPU-hours.", "Its runs, timed or not, include those on the perfect crystal, but not any shared ones behind its elements' energies and its competing phases."]}}